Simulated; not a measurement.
{"formula": "Zn2In2S5", "space_group": "R3m", "property": "the band gap in the modified Becke–Johnson potential, a semilocal stand-in for a hybrid", "method": {"name": "the mBJ potential, starting from the crystal as relaxed in r²SCAN+rVV10", "program": "VASP 6.6.1", "run_in": "mBJ", "in_general": "Tran and Blaha's potential (2009) is made for gaps. It is self-consistent on the ground state's structure and magnetic order, without spin–orbit coupling. In our tests against measured gaps, it erred by 0.2 eV without bias for 29 common s–p semiconductors, where r²SCAN was 0.55 too low. mBJ averaged 0.7 too low for wide-gap insulators, 0.4 for empty d shells and 1.3 for copper(I). Open d shells can be far off. VASP gives the potential and its levels, and our own scripts find the band edges.", "caveats": ["The authors of mBJ fitted its two parameters to the measured band gaps of 23 solids, and this crystal may have been among them."]}, "values": {"band_gap_in_mBJ_in_eV": 0.6, "excess_of_the_least_direct_gap_over_the_band_gap_in_mBJ_in_eV": 0}, "structure": {"cell": {"a": 3.864, "c": 45.492}, "sites": [["Zn", "3a", 0, 0, 0], ["Zn", "3a", 0, 0, 0.1691], ["In", "3a", 0, 0, 0.407], ["In", "3a", 0, 0, 0.585], ["S", "3a", 0, 0, 0.0961], ["S", "3a", 0, 0, 0.2233], ["S", "3a", 0, 0, 0.3522], ["S", "3a", 0, 0, 0.4886], ["S", "3a", 0, 0, 0.951]], "relaxed_in": "r²SCAN+rVV10", "starting_structure": "a calculated one from the Materials Project"}, "notes_on_the_results": {"notes": ["Band gap in mBJ, by VASP, on the structure that r²SCAN+rVV10 gave: 0.60 eV, direct, at Γ.", "The potential's strength c, which follows from the cell's mean of |∇ρ|/ρ, is 1.27. Becke and Johnson's own potential has c = 1.", "Band gap in r²SCAN+rVV10 itself, by our DFT code in the ground state: 0.37 eV, direct, at Γ."]}, "run_times": {"this_calculation": ["VASP, mBJ ground state and band-edge search (9 atoms, 121 k-points): 2.7 min on 16 vCPUs (Intel Xeon)."]}}